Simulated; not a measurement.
{"formula": "CaCrF6", "space_group": "Fm-3m", "property": "magnetic ground state among collinear orders", "method": {"name": "r²SCAN+U (U = 1 eV on Cr)", "program": "dft", "known_error": "On oxides and halides with a U in our tests, it told rightly whether a magnet has a net moment or is an antiferromagnet in 158 of 184, missed measured ordered moments by 0.3 μB on average, and gave an order to 10 of 11 that really have none. Its competing phases and elements may have used any of our builds. Put on one zero, their energies agreed within 0.13 meV per atom in nine of ten, but about one magnetic run in fifty ended in another state."}, "notes": ["The moments are spins alone, and a site's is that within a sphere whose radius is about 0.4 of its atom's shortest bond.", "In our tests on five chlorides and bromides, the gap in r²SCAN with a U was up to 1.5 eV too narrow. We have tested no fluoride, whose gap may be several eV too narrow."], "caution": "Some of these results are doubtful; see the notes after them.", "values": {"magnetic_order": "ferromagnetic", "kind_of_order_is_decided_in_this_method": false, "net_moment_μB_per_formula_unit": 2.0, "magnetisation_T": 0.17, "site_moments_μB": {"Cr": 1.63}, "list_of_orders": [{"order": "parallel spins", "energy_meV_per_magnetic_atom": 0}, {"order": "spins opposed in 2/3 of the Cr–Cr pairs at 5.75 Å", "energy_meV_per_magnetic_atom": 0.3}, {"order": "spins opposed in half of the Cr–Cr pairs at 5.75 Å", "energy_meV_per_magnetic_atom": 0.4}, {"order": "no moments", "energy_meV_per_magnetic_atom": 2051}]}, "structure": {"cell": {"a": 8.139}, "sites": [["Ca", "4a", 0, 0, 0], ["Cr", "4b", 0.5, 0.5, 0.5], ["F", "24e", 0.276, 0, 0]], "relaxed_in": "r²SCAN+U (U = 1 eV on Cr)", "starting_structure": "a calculated one from the Alexandria database"}, "ground_state": {"method": "r²SCAN+U", "program": "dft", "energy_above_hull_meV_per_atom": 9}, "notes_on_the_results": {"notes": ["By their coarse meshes of k-points, the list's energies can be several meV off.", "The lowest orders that were compared lie within 1 meV per magnetic atom of each other, so in this method the crystal would order only below about 10 K, if at all, unless other pairs of spins couple more strongly.", "The crystal lies 9 meV per atom above another structure of this formula, a measured one (COD 1525280) in space group R-3.", "The magnetic order is undecided, since the lowest states are too close to rank with confidence. One of them has opposed spins and no net moment, and the values are for another.", "This is the lowest state found from four collinear starts. The list's distances and energies, per Cr, are from rougher runs with fewer k-points, on the structure relaxed from parallel spins. With the full k-points, and relaxed only where that promised a gain, the best other state lies 0.3 meV per Cr higher. The gap depends on the order: in r²SCAN+U and on the same k-points, another state, with opposed spins and no net moment, has a gap that is 0.12 eV wider. In the list, the state at +2051 is a metal.", "The electrons with a U may settle in several states, and this is the lowest that a search found in this cell. The orbitals with a U have less symmetry than the starting structure, and the atoms were free to follow. A run that starts from free atoms' orbitals, with high parallel spins, ends instead in a metal. That lies 40 meV per atom above the lowest state that a search of the orbitals finds, with both on a starting guess that a learned potential had relaxed and DFT hadn't."]}}